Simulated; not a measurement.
{"formula": "SrIn2NpCl8", "space_group": "P2/m", "property": "Mössbauer parameters", "of": {"nucleus": "237Np"}, "method": {"name": "r²SCAN+rVV10", "program": "dft", "known_error": "In our tests its isomer shifts missed 6 measured ones by 6 mm/s on average, of a range of 92."}, "notes": ["The parameters are for atoms at rest. They are calculated with harder PAW data than usual. Velocities are for the γ ray of 59.54 keV. The coupling is eQVzz, for the ground level's tabulated quadrupole moment Q of +3886 mb (Stone, IAEA, INDC(NDS)-0833, 2021).", "The isomer shift is against NpAl₂, from the density at the nucleus by a straight line that is fitted to the measured shifts of 6 sites. So few sites, of which only one is in a metal, make the known error itself unsure. The one of Np(VI) was missed by 16 mm/s when it was left out of the fit. We haven't compared this nucleus's calculated couplings with measured ones.", "Spin–orbit coupling is left out, which can move the gradients at and beside In and Np. In our tests it moved some heavy elements' by next to nothing, and Bi's in Bi₂Se₃ by over half.", "The gradients are those of the magnetic state, whose order, uneven filling of the orbitals or slight distortion can give a site a gradient or an asymmetry that the structure's symmetry forbids.", "The remaining notes are on the crystal's structure and ground state.", "A partly filled 5f shell has several states in r²SCAN, and a calculation can end in one that is up to 0.1 eV per atom above the lowest, with another gap and another ranking of the magnetic orders. In our tests, r²SCAN's volumes for metals with moments on uranium, plutonium or americium ran from 6% too small to 15% too large.", "The ground state's moments on neptunium are the spins alone, without the orbital moments that spin–orbit coupling brings. The real moments on neptunium, and their order, may be quite different, and in many such metals they vanish.", "Without a U, r²SCAN+rVV10 can turn an insulating oxide or halide with moments into a metal.", "r²SCAN+rVV10 can give a metal moments that are too large, or that the real one lacks, and can choose the wrong order."], "caution": "The crystal's structure or ground state is in some doubt; see the notes after the results.", "values": {"sites": {"Np": {"isomer_shift_mm_per_s": 26, "quadrupole_coupling_mm_per_s": null}}}, "structure": {"cell": {"a": 4.829, "b": 9.717, "c": 6.978, "beta": 89.99}, "sites": [["Sr", "1a", 0, 0, 0], ["In", "2l", 0.5, 0.2444, 0.5], ["Np", "1b", 0, 0.5, 0], ["Cl", "2m", 0.501, 0, 0.2496], ["Cl", "2n", 0.4966, 0.5, 0.2288], ["Cl", "4o", -0.0021, 0.2637, 0.7634]], "relaxed_in": "r²SCAN+rVV10", "starting_structure": "a calculated one from the Alexandria database"}, "ground_state": {"method": "r²SCAN+rVV10", "program": "dft", "energy_above_hull_meV_per_atom": 122, "magnetic_order": "ferromagnetic", "kind_of_order_is_decided_in_this_method": false}, "notes_on_the_results": {"notes": ["At Np the calculation gives a quadrupole coupling eQVzz of +12.38 mm/s, from Vzz = +6.33 at 82° to its shortest bond (to Cl) and η = 0.06, with Vzz in 10²¹ V/m².", "No quadrupole coupling is given as a value, since the f shell may be partly filled, and this calculation can't be relied on for which of its orbitals are filled.", "No hyperfine field is given, since at Np it usually comes mostly from the 5f electrons' orbital moment, which needs spin–orbit coupling.", "The remaining notes are on the crystal's structure and ground state.", "The crystal's relaxation moved far from the starting structure.", "The crystal's structure is within 0.1 Å of space group Pmmm.", "The crystal's strongest bonds, judged by their lengths, formed layers before its relaxation, and now form a three-dimensional network.", "The magnetic order is undecided, since the lowest states are too close to rank with confidence.", "The magnetic order is in doubt, since the runs that ranked the orders may have filled the orbitals differently.", "The ground state's Fermi level lies about 0.3 eV below a gap of about 1.2 eV, with 1 hole between them for every 12 atoms. DFT can miss strong correlation in the 5f bands of neptunium, so the real states at the Fermi level may be quite different."]}, "run_times": {"this_property": ["r²SCAN+rVV10 single point with electric field gradients, 2 runs (12 atoms, spin-polarised, 800 eV cutoff): 2.0 min (280 k-points) and 3.4 min (560 k-points) on 16 vCPUs (AMD EPYC)."]}}